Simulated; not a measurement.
{"formula": "Sc2MgRh5Si2", "space_group": "P4/mbm", "property": "optical response and colour of a metal", "method": {"name": "r²SCAN", "program": "dft", "known_error": "In our tests on 21 metals, its reflectance near 633 nm missed the measured one by 4 percentage points in the median, but by 19 to 28 in copper, TiN and AuAl₂, and in an earlier test by 38 in VN."}, "notes": ["The spectrum is that of independent particles, without local fields or spin–orbit coupling. The free electrons' damping isn't calculated, but taken as 0.1 eV. The transitions between bands are smeared by 0.1 eV, and their lifetimes, which would smooth peaks and dips, are left out.", "A reflectance is a flat surface's at normal incidence, and the colour is that of its mirror reflection in daylight. They and ε are means over polarisations. The film is free-standing and has that mean ε, and the sunlight is AM1.5G. The sphere is far smaller than the wavelength, and a value for a range is a mean over photon energy.", "The lowest plasmon is taken as the first energy at which ε₁ rises through zero with an ε₂ under 2, or under 5 if that zero is sharp. The strongest peak of energy loss can lie far higher. Over 8 eV ε₁ often grazes zero, so the plasmon can be many eV wide, and another zero could have counted. Its energy hasn't been tested against measurement."], "structure": {"cell": {"a": 9.54, "c": 3.356}, "sites": [["Sc", "4g", 0.1727, 0.6727, 0], ["Mg", "2a", 0, 0, 0], ["Rh", "2c", 0, 0.5, 0.5], ["Rh", "8j", 0.071, 0.2124, 0.5], ["Si", "4g", 0.3731, 0.8731, 0]], "relaxed_in": "r²SCAN", "starting_structure": "a calculated one from the Alexandria database"}, "values": {"unscreened_plasma_energy_of_free_electrons_eV": 3.28, "least_unscreened_plasma_energy_over_polarisations_eV": 1.58, "polarisation_of_plasmon_and_onset": "along c", "lowest_plasmon_eV": 18.7, "interband_onset_eV": null, "reflectance_percent": {"450 nm": 41, "550 nm": 52, "633 nm": 59, "650 nm": 60}, "permittivity_at_633_nm": {"ε1": -2.1, "ε2": 15}, "interband_ε2": {"0.5 eV": 69, "0.75 eV": 46, "1 eV": 33, "1.25 eV": 33, "1.5 eV": 22, "2 eV": 15, "3 eV": 12, "5 eV": 8.5}, "plasmonic_quality_−ε1/ε2_at_633_nm": 0.14, "colour_CIELAB": {"L*": 77, "a*": 3, "b*": 11, "C*": 11}, "sunlight_absorbed_by_an_opaque_piece_percent": 43, "daylight_through_a_10_nm_film_percent": 32, "width_of_hyperbolic_range_eV": 0.0, "absorption_of_a_small_sphere_in_water_um2_per_um3": {"400 to 700 nm": 18, "700 to 1350 nm": 4.3}, "mean_interband_ε2_from_800_to_2500_nm": 38}, "ground_state": {"method": "r²SCAN", "program": "dft", "energy_above_hull_meV_per_atom": 3, "magnetic_order": "none"}, "notes_on_the_results": {"notes": ["The free electrons' plasma energy is 3.28 eV (1.6 across c and 5.2 along c). The plasmon is given for light polarised along c, where the crystal conducts best. That polarisation's ε₁ first rises through zero at 2.61 eV, but with an ε₂ of 7.5 that is too damped to count as a plasmon. The lowest zero that is sharp, or has little loss, is the plasmon at 18.70 eV.", "For light polarised along c, the ε₂ of the transitions between bands is already over 1 at 0.3 eV, the lowest energy that is looked at, so no onset is given. A clear window, in which it stays under 1 just above the plasmon, is looked for only where the plasmon lies under 5 eV.", "At 633 nm, by axis, ε is 3.2 + 19i across c and −13 + 8.2i along c. Depending on the polarisation, it reflects 50% across c and 76% along c, a contrast of 26 points.", "The absorption of a small sphere of it in water has no strong, clear peak between 0.5 and 5 eV, but rises to 62 μm² per μm³ by 5 eV. The sphere's plasmon needs ε₁ near −3.5 and a small ε₂.", "From 0.3 eV, the lowest energy that is looked at, to 2.60 eV, ε₁ is negative for one polarisation and positive for another, and that is the widest of several such stretches. But to count as hyperbolic it has to be larger in size than ε₂ in both, and no such range is 0.05 eV wide. Within that stretch it comes nearest at 0.40 eV, where ε is 23 + 59i across c and −140 + 155i along c."]}, "run_times": {"this_property": ["r²SCAN single point with independent-particle optics (20 atoms, 224 k-points, 112-point k-mesh for the optics, 293 bands, k·p interpolation between the k-points): 3.3 min on 4 vCPUs (AMD EPYC)."]}}